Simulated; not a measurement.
{"formula": "W7MoSe16", "space_group": "P-6m2", "property": "vacancy", "of": {"defect": "W vacancy", "site": ["W", "1a", 0, 0, 0], "charge": 0}, "method": {"name": "r²SCAN+rVV10 supercell, relaxed in a fixed cell", "program": "dft", "known_error": "In 25 pure metals the vacancy's energy was 0.3 eV from the measured one on average and up to 1.1 eV off, and five vacancies other than O's in compounds with a gap were 0.2 to 1.1 eV too low; no alloy or metallic compound was checked, and of magnetic compounds only two oxides, whose O vacancies were 0.3 and 0.9 eV too high."}, "notes": ["Those differ slightly, which adds to the error of any difference between the runs, and can by itself fail a check.", "It is in a supercell of 72 atoms that repeats every 11.4 Å.", "In the compound the chemical potential of W is at most its element's, and wherever it is lower, the vacancy costs less by as much.", "Only the neutral defect was calculated, though in a crystal with a gap a charged one may cost less.", "An element's sites are numbered in the order in which the structure lists them.", "The values leave out spin–orbit coupling."], "caution": "The crystal's structure or ground state is in some doubt; see the notes after the results.", "values": {"formation_energy_with_its_atom_put_in_its_element_eV": 5.42, "element_as": "bcc W (space group Im-3m)", "change_of_net_moment_muB": 0.0}, "structure": {"cell": {"a": 6.602, "c": 13.143}, "sites": [["W", "1a", 0, 0, 0], ["W", "3j", 0.5, 0.5, 0], ["W", "3k", 0.8327, 0.1673, 0.5], ["Mo", "1d", "1/3", "2/3", 0.5], ["Se", "2g", 0, 0, 0.3737], ["Se", "2h", "1/3", "2/3", 0.1267], ["Se", "6n", 0.5001, 0.4999, 0.3734], ["Se", "6n", 0.8333, 0.1667, 0.1267]], "relaxed_in": "r²SCAN+rVV10", "starting_structure": "an ordered model of a disordered alloy, made by putting other elements into a structure from the Materials Project or the Crystallography Open Database and relaxing it with the learned potential PET-OMat"}, "ground_state": {"method": "r²SCAN+rVV10", "program": "dft", "energy_above_hull_meV_per_atom": 0, "magnetic_order": "none"}, "notes_on_the_results": {"notes": ["Of the sites that DFT relaxed, the cheapest is W1. With no atom moved, it would take 5.69 eV in a run without spin, and perhaps far less with spin.", "Relaxing moves the nearest atoms: 6 Se by under 0.01 Å.", "The crystal's gap in r²SCAN+rVV10 is 1.09 eV, and the vacancy leaves 6.0 empty states in it, about 0.4 eV above the valence band.", "A learned potential (PET-OMat) gave DFT its first guesses, and found no other low minimum by pushing the atoms around this vacancy. 17 further starting structures for DFT had a new bond or two between the vacancy's anions. One of those gave the lowest form, though those anions moved apart again. Also relaxed: W2 from a starting structure with bonded anions, at the same energy (its largest move is W's 0.09 Å); W1 from a starting structure with bonded anions, 0.05 eV higher (its largest move is Se's 0.21 Å); W2 from a starting structure with bonded anions, 0.06 eV higher (its largest move is Se's 0.21 Å); W1 from its first guess, 0.07 eV higher; W2 from its first guess, 0.08 eV higher; W3 from a starting structure with bonded anions, 0.13 eV higher; W3 from its first guess, 0.18 eV higher; W3 from a starting structure with bonded anions, 0.20 eV higher; W3 from a starting structure with bonded anions, 0.52 eV higher.", "The remaining notes are on the crystal's structure and ground state.", "At its size, the gap in r²SCAN+rVV10 is typically 20 to 40% too narrow, by our tests, and can be under half the real one."]}, "run_times": {"this_property": ["The learned potential PET-OMat, relaxations of a supercell with a vacancy (71 atoms, 3 defect positions): 51 s on 16 vCPUs (AMD EPYC).", "r²SCAN+rVV10 relaxation in a fixed cell, 26 runs (2×2×2 k-mesh): from 48 s (71 atoms, 6 steps) to 4.3 min (71 atoms, spin-polarised, 10 steps) on 16 vCPUs (AMD EPYC), summing to 58 min.", "r²SCAN+rVV10 single point, 56 runs (71 atoms): from 28 s (2×2×2 k-mesh) to 3.8 min (2×2×2 k-mesh, spin-polarised) on 16 vCPUs (AMD EPYC), summing to 1.8 h.", "r²SCAN+rVV10 single point, 2 runs (24 atoms): 23 s (24 k-points) and 33 s (54 k-points) on 4 vCPUs (AMD EPYC).", "r²SCAN+rVV10 single point (71 atoms, 2×2×2 k-mesh, spin-polarised): 10 min on 16 vCPUs (AMD EPYC).", "Together these used 47 vCPU-hours.", "Its runs, timed or not, include those on the perfect crystal, but not any shared ones behind its element's energy."]}}